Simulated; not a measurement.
{"formula": "ZnMn2O4", "space_group": "I4_1/amd", "property": "the optical frequencies, with the atoms that move in each", "method": {"name": "lattice dynamics at Γ, starting from the crystal as relaxed in HSEsol", "program": "our DFT code", "run_in": "HSEsol", "as_run": ["Our DFT code calculated the vibrations at Γ by perturbation theory in HSEsol, for the relaxed crystal, in its magnetic order and averaged over that order's domains. The force constants come from a coarser k-mesh than usual, on which soft polar vibrations come out too soft."], "in_general": "The harmonic frequencies at the zone centre of the primitive cell are calculated in the ground state's own method and magnetic order, for a metal or an insulator. They leave out the longitudinal shift, anharmonicity and the rest of the zone, so they can't show that a crystal is stable. Against 15 or more crystals' measurements, r²SCAN's and HSE06's highest frequency was typically 2 or 3% off, more if soft. Our DFT code gives the force constants, or VASP the forces on displaced atoms, from which our own scripts take them. The scripts impose the crystal's symmetry and the acoustic sum rule, and find the modes."}, "notes": ["Our DFT code calculated the vibrations at Γ by perturbation theory in HSEsol, for the relaxed crystal, in its magnetic order and averaged over that order's domains. The force constants come from a coarser k-mesh than usual, on which soft polar vibrations come out too soft."], "values": {"lowest_optical_vibration_at_Γ_in_cm⁻¹": 133, "highest_vibration_at_Γ_without_the_longitudinal_shift_in_cm⁻¹": 709}, "structure": {"origin_choice": 2, "cell": {"a": 5.655, "c": 9.179}, "sites": [["Zn", "4a", 0, 0.75, 0.125], ["Mn", "8d", 0, 0, 0.5], ["O", "16h", 0, 0.0251, 0.2547]], "relaxed_in": "HSEsol", "starting_structure": "a measured one from the Crystallography Open Database"}, "notes_on_the_results": {"notes": ["Optical vibrations at Γ in cm⁻¹, each with the element that has the largest share of its kinetic energy: 133 (×2, 71% Mn), 170 (×2, 59% Mn), 176 (86% Zn), 177 (×2, 92% Zn), 182 (57% Zn), 215 (97% Mn), 231 (82% Mn), 262 (×2, 44% Mn), 289 (91% Mn), 299 (73% O), 312 (×2, 96% O), 334 (100% O), 377 (87% O), 378 (×2, 70% O), 398 (71% Mn), 401 (100% O), 403 (52% Mn), 415 (100% O), 478 (60% O), 496 (82% O), 504 (×2, 96% O), 523 (×2, 67% O), 549 (91% O), 618 (×2, 100% O), 626 (80% O), 640 (×2, 71% O), 663 (99% O), 685 (88% O), 709 (100% O). In a polar crystal these are the transverse frequencies.", "Each element's frequency in cm⁻¹, if one of its atoms moved in every primitive cell, all in step, with the other atoms held, as a root mean square over sites and directions: Zn 207, Mn 326 and O 487. The root mean square of all the frequencies at Γ, with the three acoustic ones as zero, is 415 cm⁻¹."]}, "run_times": {"this_calculation": ["Our DFT code, HSEsol DFPT Γ-point phonons with their ground state (14 atoms, 3×3×3 k-mesh, spin-polarised): 24 min on 16 vCPUs (AMD EPYC)."]}}